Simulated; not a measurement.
{"formula": "Al2Si4O10(O2)", "space_group": "P-1", "property": "electronic permittivity and Born charges", "method": {"name": "HSE06 perturbation theory, with the ions held, on the structure from r²SCAN+rVV10", "program": "dft", "known_error": "In our tests of HSE06 on 19 crystals without moments, the electronic permittivity was typically 2% from the measured one, and at worst 35% too low."}, "notes": ["The indices and the reflectance, at normal incidence, hold well below the gap and above the vibrations, and the polarisability is by Clausius and Mossotti's relation. A single permittivity is a mean over directions, and the single index and the reflectance follow from the mean electronic permittivity. The principal indices are listed lowest first, and the birefringence is their spread.", "Tensors have x along a and y in the plane of a and b, and a Born tensor is that of the atom at its site's listed position, with a row for each direction of the field. An element's sites are numbered in the structure's order.", "The structure's stability wasn't tested in HSE06.", "The remaining notes are on the crystal's structure and ground state.", "The gap in r²SCAN+rVV10 is typically 20 to 30% too narrow, by our tests."], "values": {"electronic_permittivity": 2.38, "refractive_index": 1.54, "principal_refractive_indices": [1.533, 1.542, 1.549], "birefringence": 0.016, "reflectance_below_the_gap": 0.045, "electronic_polarisability_Å3_per_formula_unit": 16.1, "electronic_permittivity_tensor": [[2.38, -0.01, 0.01], [-0.01, 2.39, 0], [0.01, 0, 2.35]], "born_charges_e": [{"site": "Al", "mean": 2.73, "tensor": [[2.88, -0.01, -0.13], [-0.01, 2.89, 0.24], [-0.11, 0.18, 2.42]]}, {"site": "Si1", "mean": 3.3, "tensor": [[3.46, -0.11, -0.11], [0.19, 3.45, 0.01], [-0.14, 0.07, 2.98]]}, {"site": "Si2", "mean": 3.32, "tensor": [[3.47, 0.15, 0.1], [-0.15, 3.42, 0.09], [0.1, 0.06, 3.09]]}, {"site": "O1", "mean": -0.92, "tensor": [[-1.27, -0.35, 0.05], [-0.35, -0.87, -0.09], [0.04, -0.08, -0.61]]}, {"site": "O2", "mean": -1.64, "tensor": [[-2.2, 0.72, 0], [0.73, -1.47, 0.01], [-0.02, 0.02, -1.24]]}, {"site": "O3", "mean": -1.69, "tensor": [[-1.21, 0.07, 0.3], [0.06, -1.83, 0.05], [0.31, 0.04, -2.05]]}, {"site": "O4", "mean": -1.67, "tensor": [[-1.02, 0.05, -0.04], [0.04, -2.62, -0.01], [-0.06, -0.01, -1.37]]}, {"site": "O5", "mean": -1.74, "tensor": [[-2.5, -0.83, 0.04], [-0.84, -1.54, -0.05], [0.06, -0.05, -1.18]]}, {"site": "O6", "mean": -1.69, "tensor": [[-1.61, 0.3, -0.2], [0.31, -1.42, -0.24], [-0.2, -0.23, -2.05]]}]}, "structure": {"cell": {"a": 5.214, "b": 5.222, "c": 9.274, "alpha": 85.96, "beta": 79.53, "gamma": 60.08}, "sites": [["Al", "2i", 0.1857, 0.1854, -0.0002], ["Si", "2i", 0.2394, 0.5065, 0.7033], ["Si", "2i", 0.4151, 0.1499, 0.2978], ["O", "2i", 0.0569, 0.9217, 0.072], ["O", "2i", 0.0624, 0.2839, 0.3643], ["O", "2i", 0.1394, 0.4959, 0.8802], ["O", "2i", 0.3937, 0.174, 0.6367], ["O", "2i", 0.4724, 0.6288, 0.6655], ["O", "2i", 0.4591, 0.1028, 0.1205]], "relaxed_in": "r²SCAN+rVV10", "starting_structure": "a calculated one from the Alexandria database"}, "ground_state": {"method": "r²SCAN+rVV10", "program": "dft", "energy_above_hull_meV_per_atom": 82, "magnetic_order": "none"}, "notes_on_the_results": {"notes": ["Light that passes straight through the layers has indices of 1.542 and 1.549, which differ by 0.007."]}, "run_times": {"this_property": ["HSE06 single point (18 atoms, 18 k-points): 13 s on 16 vCPUs (AMD EPYC).", "HSE06 DFPT permittivity and Born charges with their ground state (18 atoms, 18 k-points): 3.9 min on 16 vCPUs (AMD EPYC).", "Together these used 65 vCPU-minutes."]}}